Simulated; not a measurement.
{"formula": "Li3CmI6", "space_group": "C2", "property": "refractive index and optical absorption", "method": {"name": "r²SCAN+rVV10 by independent particles, moved to HSE06's gap, without excitons, local fields, phonons or spin–orbit coupling", "program": "dft", "known_error": "We have no test on magnets, and in our tests on 54 other crystals with direct gaps over 1.2 eV, it missed the refractive index measured below the gap by 3% on average."}, "notes": ["Spin–orbit coupling, which is left out, narrows the band gap by an estimated 0.52 eV, and may move the onsets by as much.", "The onsets share the error of HSE06's gap. We have no test on such magnets, and in our tests on four magnetic dioxides of actinides HSE06 missed the measured gap by 0.3 eV on average.", "Coordinates of k are in the reciprocal axes of the conventional cell.", "The remaining notes are on the crystal's structure and ground state.", "Nearly all the compounds of Cm from which the hull is built are copies of like elements' compounds, so a missing competing phase is likelier than usual.", "The gap of a halide in r²SCAN+rVV10 is typically 25 to 35% too narrow, by our tests.", "With spin–orbit coupling a gap in r²SCAN+rVV10 is usually too narrow, so it needn't be nearer the real one than the gap without.", "r²SCAN+rVV10 can choose the wrong magnetic order, or give one to a crystal that really has none."], "caution": "The crystal's structure or ground state is in some doubt; see the notes after the results.", "structure": {"cell": {"a": 7.424, "b": 12.885, "c": 7.408, "beta": 109.48}, "sites": [["Li", "2a", 0, 0, 0], ["Li", "2a", 0, 0.3424, 0], ["Li", "2b", 0, 0.8306, 0.5], ["Cm", "2a", 0, 0.6732, 0], ["I", "4c", 0.2469, 0.8439, 0.2557], ["I", "4c", 0.2416, 0.1777, 0.2492], ["I", "4c", 0.2545, 0.5023, 0.2452]], "relaxed_in": "r²SCAN+rVV10", "starting_structure": "a guess, made by putting other elements into another crystal's structure, with its cell estimated from like compounds, by learned potentials and a fit to DFT's volumes"}, "values": {"refractive_index_at_long_wavelengths": 2.01, "electronic_permittivity": 4.02, "refractive_index_at_589_nm": 2.06, "refractive_index_at_589_nm_by_polarisation": {"nearly perpendicular to the ab plane": 2.05, "at 5° from a": 2.07, "along b": 2.07}, "birefringence_at_long_wavelengths": 0.017, "birefringence_at_589_nm": 0.02, "abbe_number": 24, "onset_of_direct_absorption_at_1_per_μm_eV": 4.18, "onset_above_band_gap_eV": 0.3, "onset_of_direct_absorption_at_10_per_μm_eV": 4.94, "direct_absorption_at_589_nm_per_μm": 0, "efficiency_of_an_ideal_solar_cell_0.5_μm_thick_by_direct_absorption_percent": 0.0}, "ground_state": {"method": "r²SCAN+rVV10", "program": "dft", "energy_above_hull_meV_per_atom": 7, "magnetic_order": "ferromagnetic", "kind_of_order_is_decided_in_this_method": false}, "notes_on_the_results": {"notes": ["Every transition is moved up by 1.14 eV, which makes the least direct gap 4.02 eV, as in HSE06. The band gap in HSE06 is 3.88 eV, and without phonons nothing is absorbed between the two.", "The transition across r²SCAN+rVV10's least direct gap, at the zone-boundary point k = (0, 1, 0), is forbidden or nearly so: its Kane energy 2|p|²/m is under 0.01 eV. The first transition at that point whose mean Kane energy is 1 eV or more lies 1.52 eV higher.", "The polarisations' onsets lie close together: their spread, from where one reaches 1 per μm to where all do, is 0.04 eV.", "Up to 11 eV, the mean ε₂, smoothed by 0.1 eV, has peaks of 0.88 at 4.5 eV, 3.2 at 5.6 eV and 8.2 at 8.1 eV.", "In a magnet one shift for all transitions is crude, and those within an ion's own shell, which colour many such crystals, are missing. If p, d or f levels of Cm and I form a band edge, spin–orbit coupling mixes them, which can brighten a weak or forbidden transition, though not one that parity forbids. r²SCAN+rVV10 misplaces the f levels of Cm, so the transitions from or to them are unreliable.", "The remaining notes are on the crystal's structure and ground state.", "The magnetic order is undecided, since the lowest states are too close to rank with confidence. The spins lie 7.4 Å or more apart and hardly couple, so they would be paramagnetic at all but the lowest temperatures.", "The gap depends on the order: in r²SCAN+rVV10 and on the same k-points, another state, with opposed spins and no net moment, has a gap that is 0.09 eV wider."]}, "run_times": {"this_property": ["HSE06 single point with band energies (10 atoms, 3×3×3 k-mesh, bands at 8 k-points, spin-polarised): 6.0 min on 16 vCPUs (Intel Xeon).", "r²SCAN+rVV10 single point with independent-particle optics, 2 runs (10 atoms, 180 k-points, spin-polarised): 57 s (1 k-point for the optics, 36 empty bands) and 6.9 min (70 empty bands, k·p interpolation between the k-points) on 16 vCPUs (AMD EPYC).", "Together these used 3.7 vCPU-hours."]}}